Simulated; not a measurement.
{"formula": "RbHS3", "space_group": "P2_1", "property": "Bader charges", "method": {"name": "r²SCAN+rVV10, with Bader's analysis of the density", "program": "our DFT code", "known_error": "In our tests on over 100 crystals, our DFT code's and VASP's mean charges of an element differed by 0.01 e in the median, and by about 0.3 e at most, in perchlorates, where our DFT code's match a calculation with all the electrons."}, "notes": ["Sites are numbered by element in the order of the structure's list, and are given only where an element's atoms differ by 0.05 e or more.", "A Bader charge is not an oxidation state: in a salt it's usually smaller, and in an alloy it also counts how the atoms share the space.", "Our own script averages the atoms' charges, and gives any maximum of the density on a bond between two like atoms of a non-metal or metalloid to those atoms.", "The remaining notes are on the crystal's structure and ground state.", "The gap in r²SCAN+rVV10 is typically 20 to 30% too narrow, by our tests."], "values": {"mean_charges_e": {"Rb": 0.83, "H": 0.15, "S": -0.33}, "charges_of_unlike_sites_e": {"S1": -0.54, "S2": -0.18, "S3": -0.26}, "mean_basin_volumes_Å3": {"Rb": 27.8, "H": 4.5, "S": 29.5}}, "structure": {"cell": {"a": 4.992, "b": 7.81, "c": 6.426, "beta": 105.43}, "sites": [["Rb", "2a", 0.0373, 0, 0.3047], ["H", "2a", 0.2565, 0.0847, 0.8789], ["S", "2a", 0.0726, 0.4136, 0.21], ["S", "2a", 0.3578, 0.6024, 0.3327], ["S", "2a", 0.4788, 0.204, 0.9071]], "relaxed_in": "r²SCAN+rVV10", "starting_structure": "a calculated one from the Alexandria database"}, "ground_state": {"method": "r²SCAN+rVV10", "program": "our DFT code", "energy_above_hull_meV_per_atom": 36, "magnetic_order": "none"}, "run_times": {"this_property": ["Our DFT code, r²SCAN+rVV10 single point with Bader charges (10 atoms, 160 k-points): 16 s on 16 vCPUs (Intel Xeon)."]}}